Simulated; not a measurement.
{"formula": "LaRh3GeB", "space_group": "Cmcm", "property": "plasma frequency and Fermi velocity", "method": {"name": "r²SCAN", "program": "The DFT code and BoltzTraP2 26.3.1", "known_error": "In our tests on 28 metals, its plasma frequencies missed the measured ones by 13% in the median and were mostly too high, most of all in the magnets Fe and FeSn, at 1.7 and 2.6 times the measured."}, "notes": ["BoltzTraP2 interpolated the bands from 434 irreducible k-points. The sums over the Fermi surface are at 300 K, without spin–orbit coupling. The plasma frequency is Drude's, unscreened. All electrons are taken to have one mean free path λ, which isn't calculated. Correlations that make electrons heavier are left out."], "values": {"plasma_frequency_eV": 2.53, "rms_fermi_velocity_1e5_m_per_s": 3.83, "resistivity_times_mean_free_path_1e-16_ohm_m2": 30.5, "lowest_plasma_frequency_eV": 2.08, "highest_plasma_frequency_eV": 2.78, "resistivity_times_mean_free_path_along_best_axis_1e-16_ohm_m2": 25.1, "resistivity_times_mean_free_path_along_worst_axis_1e-16_ohm_m2": 44.7}, "structure": {"cell": {"a": 5.755, "b": 12.303, "c": 5.783}, "sites": [["La", "4c", 0, 0.2462, 0.25], ["Rh", "4c", 0, 0.6931, 0.25], ["Rh", "8e", 0.2543, 0, 0], ["Ge", "4c", 0, 0.8882, 0.25], ["B", "4c", 0, 0.5253, 0.25]], "relaxed_in": "r²SCAN", "starting_structure": "a calculated one from the Alexandria database"}, "ground_state": {"method": "r²SCAN", "program": "dft", "energy_above_hull_meV_per_atom": 48, "magnetic_order": "none"}, "notes_on_the_results": {"notes": ["The plasma frequency is 2.78 eV along b, 2.69 along c and 2.08 along a, with a root mean square of 2.53. On their own k-mesh, these sums have 0.29 states per eV and atom at the Fermi level.", "The resistivity times λ is 25.1 × 10⁻¹⁶ Ω m² along c, 27.7 along b and 44.7 along a, with a harmonic mean of 30.5."]}, "run_times": {"this_property": ["r²SCAN single point with band energies, 5 runs (12 atoms, 300 k-points): from 6 s (bands at 72 k-points) to 23 s (bands at 320 k-points) on 16 vCPUs (AMD EPYC), summing to 76 s.", "BoltzTraP2, band interpolation and Boltzmann transport, 3 runs (12 atoms, 4 bands): from 2 s (72 irreducible k-points) to 4 s (434 irreducible k-points) on 4 vCPUs (Intel Xeon), summing to 9 s.", "Together these used 21 vCPU-minutes."]}}